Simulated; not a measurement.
{"material": "amorphous Ta₀.₈Zr₀.₂O₂.₄ on SiGe₃", "family": "amorphous insulators on silicon, germanium and other cubic channels", "design": {"channel": "SiGe3", "host": "Ta", "guest": "Zr", "share": 0.2, "nitrogen": 0}, "what": "one periodic stack of amorphous Ta₀.₈Zr₀.₂O₂.₄ and SiGe₃(001), with two interfaces", "formula": "Ta28Zr7Ge64O100Si24", "method": "A stack is periodic, with two abrupt interfaces on SiGe₃(001), and has no native oxide, interlayer, hydrogen or fixed charge. The insulator has just enough extra anions to take the electrons of the faces' cut bonds. The channel is an unstrained, ordered cell of eight atoms, and not a random alloy. The insulator was melted and quenched between the faces by the learned potential PET-MAD, with every mass set to 25 u, under restraints that keep the channel whole, its back bonds free of anions, the anions apart and the film unpolarised. Then r²SCAN relaxed it for up to about eight steps at one k-point, with the channel's inner planes held, and lined up the two sides by the potentials at their atoms. The insulator's edges are medians over 6 cells of the glass alone, which PET-MAD quenched and r²SCAN relaxed. They are from PBE0 with 1/ε∞ of exact exchange, in one snapshot of PET-MAD's zero-point and 300 K vibrations. The channel's edges are HSE06's at r²SCAN's lattice, with the valence edge raised as spin–orbit coupling raises r²SCAN's. The code is our DFT code, but for the channel's lattice and spin–orbit shift and the glass's ε∞, which are VASP's.", "check_against_measurements": {"summary": "This method failed its check, against internal photoemission from one group on 12 channels and photoemission from seven groups on silicon. Between channels, a change in the insulator's conduction edge over the channel's valence edge was 0.68 eV off (root mean square), where 0.5 was allowed and predicting no change gives 0.70. A change of insulator was 0.69 eV off for electrons, against 0.64, and 0.87 for holes, against 0.92. Without silica, both were about twice as far off as predicting no change. Against internal photoemission, the conduction edges of insulators other than silica lay 0.5 eV too low on silicon, on average, and 0.5 eV too high on germanium. Barriers for holes were 0.7 eV too high on average, and Al₂O₃'s and HfO₂'s on silicon 0.9 to 2.3 eV too high. Nine of the alloy channels weren't compared, SiGe among them. The channel's gap, which the barrier for electrons subtracts, is unchecked, as are the density, the permittivity and the bonds.", "properties": {}}, "caveats": ["The potential feels no long-range field, and it sets where the ions near the interface end up, and so the interface's dipole. Melting eight pairs again in r²SCAN moved their mean barriers by up to 0.7 eV, and the standard errors leave that out.", "A stack has a gap if r²SCAN gives it over 0.3 eV at its one k-point. The others are averaged in, and the mean is unsound if they are the majority.", "By our own rule, a cell is partly crystallised if its cations' strongest Bragg peak is over half a perfect crystal's. Glassy ones have 0.15 to 0.4 of it, and some lie between.", "The hybrid's gaps of these glasses can miss those of real films by about 2 eV either way. Silica's is 9.9 eV against a measured 8.9 (Afanas'ev and Stesmans, 2000)."], "this_stack": {"electron_barrier_ev": 1.268, "hole_barrier_ev": 3.477, "r2scan_gap_at_one_k_point_ev": 1.085}, "mean_of_all_stacks": {"electron_barrier_ev": 1.253, "hole_barrier_ev": 3.492, "percent_with_a_gap": 80.0}, "partly_crystallised": false, "strongest_bragg_peak_of_the_cations": 0.244, "mean_atom_of_the_channel_faces": {"bonds_to_insulator_anions": 2.062, "bonds_to_insulator_cations": 0.0, "bonds_along_the_face": 0.0, "share_with_under_four_bonds": 0.0}, "largest_force_left_ev_angstrom": 0.293, "quench_ps": 13.8, "structure_from_learned_potential": {"lattice_angstrom": [[11.229, 0.0, 0.0], [0.0, 11.229, 0.0], [0.0, 0.0, 32.234]], "sites_fractional": [["Ge", 0.0187, 0.0193, 0.4348], ["Ge", 0.227, 0.2242, 0.4307], ["Ge", 0.9976, 0.4775, 0.4376], ["Ge", 0.2896, 0.7895, 0.4382], ["Ge", 0.4989, 0.9989, 0.4281], ["Ge", 0.7036, 0.2069, 0.4508], ["Ge", 0.5277, 0.5158, 0.4299], ["Ge", 0.7285, 0.7267, 0.4297], ["Ge", 0.371, 0.1222, 0.387], ["Ge", 0.3748, 0.6297, 0.3927], ["Ge", 0.86, 0.1268, 0.396], ["Ge", 0.8807, 0.6145, 0.3926], ["Si", 0.1242, 0.3729, 0.3899], ["Si", 0.135, 0.8795, 0.3932], ["Si", 0.6359, 0.3615, 0.3933], ["Si", 0.6288, 0.875, 0.3879], ["Si", 0.2468, 0.9971, 0.3469], ["Si", 0.2495, 0.5009, 0.3501], ["Si", 0.7524, 1.0, 0.3485], ["Si", 0.7497, 0.4935, 0.3498], ["Ge", 0.9945, 0.2471, 0.3498], ["Ge", 0.0045, 0.7516, 0.3512], ["Ge", 0.502, 0.2545, 0.3486], ["Ge", 0.4999, 0.7505, 0.3476], ["Ge", 0.1264, 0.1236, 0.3048], ["Ge", 0.3736, 0.3764, 0.3048], ["Ge", 0.1264, 0.6236, 0.3048], ["Ge", 0.3736, 0.8764, 0.3048], ["Ge", 0.6264, 0.1236, 0.3048], ["Ge", 0.8736, 0.3764, 0.3048], ["Ge", 0.6264, 0.6236, 0.3048], ["Ge", 0.8736, 0.8764, 0.3048], ["Ge", 0.0014, 0.9986, 0.2603], ["Ge", 0.2486, 0.2514, 0.2603], ["Ge", 0.0014, 0.4986, 0.2603], ["Ge", 0.2486, 0.7514, 0.2603], ["Ge", 0.5014, 0.9986, 0.2603], ["Ge", 0.7486, 0.2514, 0.2603], ["Ge", 0.5014, 0.4986, 0.2603], ["Ge", 0.7486, 0.7514, 0.2603], ["Ge", 0.3736, 0.1236, 0.2168], ["Ge", 0.3736, 0.6236, 0.2168], ["Ge", 0.8736, 0.1236, 0.2168], ["Ge", 0.8736, 0.6236, 0.2168], ["Si", 0.1264, 0.3764, 0.2168], ["Si", 0.1264, 0.8764, 0.2168], ["Si", 0.6264, 0.3764, 0.2168], ["Si", 0.6264, 0.8764, 0.2168], ["Si", 0.2486, 0.9986, 0.1742], ["Si", 0.2486, 0.4986, 0.1742], ["Si", 0.7486, 0.9986, 0.1742], ["Si", 0.7486, 0.4986, 0.1742], ["Ge", 0.0014, 0.2514, 0.1742], ["Ge", 0.0014, 0.7514, 0.1742], ["Ge", 0.5014, 0.2514, 0.1742], ["Ge", 0.5014, 0.7514, 0.1742], ["Ge", 0.1264, 0.1236, 0.1306], ["Ge", 0.3736, 0.3764, 0.1306], ["Ge", 0.1264, 0.6236, 0.1306], ["Ge", 0.3736, 0.8764, 0.1306], ["Ge", 0.6264, 0.1236, 0.1306], ["Ge", 0.8736, 0.3764, 0.1306], ["Ge", 0.6264, 0.6236, 0.1306], ["Ge", 0.8736, 0.8764, 0.1306], ["Ge", 0.998, 0.0055, 0.0862], ["Ge", 0.2509, 0.2474, 0.0856], ["Ge", 0.9984, 0.5001, 0.0841], ["Ge", 0.2454, 0.7539, 0.0859], ["Ge", 0.5003, 0.0021, 0.0842], ["Ge", 0.7467, 0.254, 0.0843], ["Ge", 0.4965, 0.5012, 0.0892], ["Ge", 0.7522, 0.7498, 0.086], ["Ge", 0.3683, 0.1192, 0.0385], ["Ge", 0.3666, 0.6178, 0.0461], ["Ge", 0.8726, 0.1282, 0.0399], ["Ge", 0.8663, 0.6194, 0.039], ["Si", 0.1309, 0.3773, 0.0436], ["Si", 0.125, 0.8844, 0.0441], ["Si", 0.6178, 0.3858, 0.0453], ["Si", 0.6353, 0.8826, 0.0439], ["Si", 0.2208, 0.0145, 0.9962], ["Si", 0.2633, 0.4831, 0.0006], ["Si", 0.775, 0.9806, 0.9986], ["Si", 0.7067, 0.523, 0.9992], ["Ge", 0.0264, 0.238, 0.9979], ["Ge", 0.9815, 0.7767, 0.0035], ["Ge", 0.4724, 0.2835, 0.0024], ["Ge", 0.5161, 0.733, 0.0114], ["O", 0.3391, 0.1825, 0.727], ["O", 0.8139, 0.9752, 0.5492], ["O", 0.7061, 0.2385, 0.5548], ["O", 0.0493, 0.7093, 0.8759], ["O", 0.6717, 0.3401, 0.484], ["O", 0.1891, 0.5428, 0.9636], ["O", 0.7354, 0.2709, 0.9078], ["O", 0.5548, 0.8415, 0.829], ["O", 0.6189, 0.0514, 0.5951], ["O", 0.7453, 0.9406, 0.7192], ["O", 0.9314, 0.5319, 0.9329], ["O", 0.8918, 0.3798, 0.46], ["Zr", 0.0448, 0.5183, 0.6492], ["O", 0.0857, 0.5271, 0.4784], ["O", 0.8429, 0.5587, 0.51], ["O", 0.3939, 0.9413, 0.8666], ["O", 0.2423, 0.405, 0.719], ["Ta", 0.7474, 0.7944, 0.6946], ["O", 0.8985, 0.4943, 0.7789], ["O", 0.3018, 0.8422, 0.7213], ["Ta", 0.4748, 0.1906, 0.6925], ["O", 0.6586, 0.2949, 0.6308], ["O", 0.3419, 0.7432, 0.8944], ["O", 0.6028, 0.0829, 0.87], ["O", 0.8934, 0.8356, 0.6626], ["O", 0.4271, 0.7962, 0.9729], ["O", 0.4755, 0.012, 0.6869], ["Ta", 0.2354, 0.9195, 0.7673], ["Ta", 0.8874, 0.8488, 0.5158], ["Ta", 0.6323, 0.1479, 0.9235], ["O", 0.5612, 0.8315, 0.5591], ["Zr", 0.4618, 0.8437, 0.694], ["Zr", 0.5749, 0.5133, 0.7149], ["O", 0.371, 0.6097, 0.8108], ["O", 0.4147, 0.1685, 0.8264], ["Ta", 0.6778, 0.8866, 0.5876], ["O", 0.7807, 0.4573, 0.5749], ["O", 0.4413, 0.1977, 0.6343], ["O", 0.2778, 0.6972, 0.5662], ["O", 0.1186, 0.2303, 0.6837], ["O", 0.617, 0.6308, 0.9871], ["Zr", 0.887, 0.6089, 0.5703], ["O", 0.7449, 0.621, 0.8925], ["O", 0.2128, 0.3439, 0.7934], ["O", 0.4613, 0.4698, 0.4783], ["O", 0.876, 0.0309, 0.7786], ["O", 0.0536, 0.7406, 0.9574], ["O", 0.8119, 0.8371, 0.8559], ["Ta", 0.1873, 0.2552, 0.7362], ["O", 0.2333, 0.7292, 0.4836], ["O", 0.1567, 0.8184, 0.6353], ["O", 0.4195, 0.4093, 0.866], ["Ta", 0.5295, 0.4977, 0.8258], ["O", 0.9828, 0.9507, 0.4842], ["O", 0.0439, 0.0238, 0.6622], ["Zr", 0.1579, 0.6203, 0.5242], ["Ta", 0.3002, 0.5117, 0.7616], ["O", 0.4005, 0.8967, 0.4545], ["O", 0.5956, 0.7404, 0.7169], ["O", 0.9086, 0.3983, 0.8695], ["O", 0.881, 0.5853, 0.6351], ["O", 0.2641, 0.9595, 0.9522], ["O", 0.5894, 0.8306, 0.9144], ["Zr", 0.0122, 0.1097, 0.8023], ["O", 0.2687, 0.4682, 0.5367], ["Ta", 0.6652, 0.7566, 0.8731], ["O", 0.7838, 0.7983, 0.4758], ["Ta", 0.3905, 0.7617, 0.8416], ["O", 0.1528, 0.5941, 0.7649], ["O", 0.3626, 0.3885, 0.9849], ["O", 0.0182, 0.257, 0.7593], ["O", 0.393, 0.9711, 0.7814], ["O", 0.0159, 0.2844, 0.9444], ["O", 0.734, 0.4471, 0.9585], ["O", 0.8019, 0.7693, 0.5681], ["Ta", 0.0488, 0.8634, 0.6786], ["O", 0.95, 0.3539, 0.6419], ["O", 0.6382, 0.5545, 0.6588], ["O", 0.9311, 0.2929, 0.5365], ["Ta", 0.8081, 0.3979, 0.513], ["O", 0.0022, 0.7345, 0.5301], ["Ta", 0.3264, 0.3039, 0.8364], ["Ta", 0.2716, 0.7028, 0.6219], ["O", 0.0561, 0.5619, 0.5823], ["O", 0.1753, 0.0878, 0.7718], ["O", 0.1226, 0.1261, 0.4534], ["O", 0.6146, 0.5304, 0.7772], ["O", 0.6304, 0.166, 0.7113], ["O", 0.5358, 0.6457, 0.8573], ["O", 0.8712, 0.8813, 0.9848], ["Ta", 0.8418, 0.1536, 0.5473], ["O", 0.2466, 0.8086, 0.8108], ["O", 0.0566, 0.9464, 0.8297], ["O", 0.9068, 0.1364, 0.6037], ["O", 0.8645, 0.1765, 0.6998], ["O", 0.8372, 0.6803, 0.7241], ["O", 0.4673, 0.2883, 0.5537], ["Ta", 0.7765, 0.4452, 0.8999], ["O", 0.1261, 0.4717, 0.8861], ["O", 0.7316, 0.0528, 0.9575], ["O", 0.7814, 0.2518, 0.7747], ["O", 0.4142, 0.7593, 0.6428], ["Ta", 0.3777, 0.3719, 0.5133], ["Ta", 0.5048, 0.0218, 0.8251], ["Ta", 0.9705, 0.1823, 0.6567], ["O", 0.7579, 0.4139, 0.7072], ["O", 0.9978, 0.4633, 0.7109], ["Ta", 0.9906, 0.614, 0.7442], ["O", 0.6251, 0.6251, 0.4509], ["O", 0.495, 0.0328, 0.9409], ["O", 0.2234, 0.5573, 0.6431], ["Ta", 0.8761, 0.363, 0.7458], ["O", 0.0527, 0.6749, 0.691], ["O", 0.4226, 0.4005, 0.7884], ["Ta", 0.9714, 0.8086, 0.8394], ["Zr", 0.7615, 0.4423, 0.6411], ["O", 0.4996, 0.3582, 0.7013], ["O", 0.6268, 0.0509, 0.7859], ["O", 0.5792, 0.1063, 0.459], ["Ta", 0.5669, 0.2092, 0.5948], ["O", 0.2969, 0.2705, 0.4784], ["O", 0.0823, 0.8876, 0.7356], ["O", 0.2117, 0.2559, 0.8754], ["O", 0.8059, 0.1404, 0.4886], ["O", 0.6585, 0.8301, 0.6431], ["Ta", 0.409, 0.9004, 0.9277], ["Ta", 0.0524, 0.3178, 0.8892], ["Ta", 0.7445, 0.0978, 0.7481], ["O", 0.6577, 0.4357, 0.8566], ["O", 0.4039, 0.5838, 0.7254], ["Ta", 0.0723, 0.5997, 0.9232], ["O", 0.9657, 0.7266, 0.7911], ["O", 0.124, 0.1168, 0.9869], ["O", 0.9943, 0.1923, 0.8549], ["O", 0.5386, 0.2551, 0.9539]]}, "structure_after_r2scan": {"lattice_angstrom": [[11.229, 0.0, 0.0], [0.0, 11.229, 0.0], [0.0, 0.0, 32.234]], "sites_fractional": [["Ge", 0.0215, 0.0207, 0.4341], ["Ge", 0.2285, 0.2245, 0.4292], ["Ge", 0.9977, 0.4788, 0.4341], ["Ge", 0.2916, 0.792, 0.4365], ["Ge", 0.5005, 0.9983, 0.4272], ["Ge", 0.7046, 0.2086, 0.4468], ["Ge", 0.5276, 0.5214, 0.429], ["Ge", 0.7287, 0.7289, 0.4279], ["Ge", 0.3723, 0.1219, 0.3865], ["Ge", 0.3743, 0.6309, 0.3924], ["Ge", 0.86, 0.1227, 0.3963], ["Ge", 0.8803, 0.6172, 0.3917], ["Si", 0.1266, 0.3729, 0.3891], ["Si", 0.1366, 0.8813, 0.3933], ["Si", 0.6327, 0.3651, 0.3936], ["Si", 0.6289, 0.8756, 0.387], ["Si", 0.2474, 0.9979, 0.3462], ["Si", 0.2504, 0.5015, 0.349], ["Si", 0.7533, 0.9997, 0.3476], ["Si", 0.7495, 0.4938, 0.3492], ["Ge", 0.9942, 0.2457, 0.3496], ["Ge", 0.0058, 0.7534, 0.3504], ["Ge", 0.5026, 0.2558, 0.3479], ["Ge", 0.4999, 0.7505, 0.3469], ["Ge", 0.1264, 0.1236, 0.3048], ["Ge", 0.3736, 0.3764, 0.3048], ["Ge", 0.1264, 0.6236, 0.3048], ["Ge", 0.3736, 0.8764, 0.3048], ["Ge", 0.6264, 0.1236, 0.3048], ["Ge", 0.8736, 0.3764, 0.3048], ["Ge", 0.6264, 0.6236, 0.3048], ["Ge", 0.8736, 0.8764, 0.3048], ["Ge", 0.0014, 0.9986, 0.2603], ["Ge", 0.2486, 0.2514, 0.2603], ["Ge", 0.0014, 0.4986, 0.2603], ["Ge", 0.2486, 0.7514, 0.2603], ["Ge", 0.5014, 0.9986, 0.2603], ["Ge", 0.7486, 0.2514, 0.2603], ["Ge", 0.5014, 0.4986, 0.2603], ["Ge", 0.7486, 0.7514, 0.2603], ["Ge", 0.3736, 0.1236, 0.2168], ["Ge", 0.3736, 0.6236, 0.2168], ["Ge", 0.8736, 0.1236, 0.2168], ["Ge", 0.8736, 0.6236, 0.2168], ["Si", 0.1264, 0.3764, 0.2168], ["Si", 0.1264, 0.8764, 0.2168], ["Si", 0.6264, 0.3764, 0.2168], ["Si", 0.6264, 0.8764, 0.2168], ["Si", 0.2486, 0.9986, 0.1742], ["Si", 0.2486, 0.4986, 0.1742], ["Si", 0.7486, 0.9986, 0.1742], ["Si", 0.7486, 0.4986, 0.1742], ["Ge", 0.0014, 0.2514, 0.1742], ["Ge", 0.0014, 0.7514, 0.1742], ["Ge", 0.5014, 0.2514, 0.1742], ["Ge", 0.5014, 0.7514, 0.1742], ["Ge", 0.1264, 0.1236, 0.1306], ["Ge", 0.3736, 0.3764, 0.1306], ["Ge", 0.1264, 0.6236, 0.1306], ["Ge", 0.3736, 0.8764, 0.1306], ["Ge", 0.6264, 0.1236, 0.1306], ["Ge", 0.8736, 0.3764, 0.1306], ["Ge", 0.6264, 0.6236, 0.1306], ["Ge", 0.8736, 0.8764, 0.1306], ["Ge", 1.0, 0.0046, 0.0867], ["Ge", 0.2513, 0.2471, 0.0858], ["Ge", 0.9985, 0.4999, 0.0847], ["Ge", 0.2462, 0.7536, 0.0865], ["Ge", 0.5006, 0.0021, 0.0847], ["Ge", 0.747, 0.2539, 0.0851], ["Ge", 0.4962, 0.5011, 0.0889], ["Ge", 0.7527, 0.7496, 0.0861], ["Ge", 0.3703, 0.12, 0.0381], ["Ge", 0.3663, 0.6194, 0.0452], ["Ge", 0.8748, 0.129, 0.041], ["Ge", 0.8688, 0.6197, 0.0387], ["Si", 0.1312, 0.378, 0.0439], ["Si", 0.127, 0.8839, 0.0439], ["Si", 0.6197, 0.3848, 0.045], ["Si", 0.6358, 0.8835, 0.0439], ["Si", 0.2221, 0.0163, 0.9968], ["Si", 0.2632, 0.4822, 0.0006], ["Si", 0.7788, 0.9809, 0.0004], ["Si", 0.7096, 0.5235, 0.0002], ["Ge", 0.0295, 0.2363, 0.9999], ["Ge", 0.9831, 0.7775, 0.004], ["Ge", 0.4731, 0.2849, 0.0028], ["Ge", 0.5195, 0.733, 0.0118], ["O", 0.3433, 0.177, 0.7213], ["O", 0.8085, 0.977, 0.5475], ["O", 0.7121, 0.2325, 0.554], ["O", 0.0599, 0.717, 0.8751], ["O", 0.671, 0.3408, 0.4827], ["O", 0.1909, 0.5411, 0.9627], ["O", 0.7368, 0.2731, 0.9085], ["O", 0.5625, 0.8489, 0.8276], ["O", 0.6098, 0.0476, 0.5909], ["O", 0.7621, 0.9461, 0.721], ["O", 0.9358, 0.5369, 0.9311], ["O", 0.8916, 0.3797, 0.4564], ["Zr", 0.0437, 0.5172, 0.6457], ["O", 0.08, 0.5301, 0.4763], ["O", 0.8406, 0.5588, 0.5076], ["O", 0.4026, 0.9437, 0.8668], ["O", 0.243, 0.4019, 0.728], ["Ta", 0.7606, 0.8048, 0.6936], ["O", 0.9082, 0.5037, 0.7763], ["O", 0.3353, 0.8404, 0.7211], ["Ta", 0.4809, 0.1838, 0.6885], ["O", 0.6602, 0.2848, 0.6302], ["O", 0.3479, 0.7445, 0.8927], ["O", 0.6119, 0.0805, 0.872], ["O", 0.8977, 0.8356, 0.6575], ["O", 0.4348, 0.791, 0.9707], ["O", 0.4852, 0.0078, 0.6808], ["Ta", 0.252, 0.9173, 0.7629], ["Ta", 0.8874, 0.8517, 0.5143], ["Ta", 0.6372, 0.149, 0.9252], ["O", 0.5596, 0.8237, 0.5592], ["Zr", 0.4825, 0.836, 0.6851], ["Zr", 0.583, 0.5044, 0.7104], ["O", 0.3836, 0.6232, 0.806], ["O", 0.4271, 0.1759, 0.8334], ["Ta", 0.6759, 0.8864, 0.5856], ["O", 0.7793, 0.4559, 0.572], ["O", 0.4413, 0.1971, 0.6311], ["O", 0.2808, 0.6916, 0.5632], ["O", 0.1225, 0.2355, 0.6804], ["O", 0.6192, 0.63, 0.9877], ["Zr", 0.885, 0.6091, 0.5673], ["O", 0.7489, 0.6234, 0.8915], ["O", 0.2005, 0.272, 0.7982], ["O", 0.4603, 0.4782, 0.4775], ["O", 0.8928, 0.0567, 0.7792], ["O", 0.0553, 0.742, 0.9574], ["O", 0.8225, 0.8384, 0.8537], ["Ta", 0.1914, 0.2464, 0.7342], ["O", 0.2324, 0.7313, 0.4817], ["O", 0.1694, 0.8205, 0.6322], ["O", 0.4156, 0.4177, 0.8662], ["Ta", 0.5231, 0.4987, 0.8271], ["O", 0.9846, 0.957, 0.4848], ["O", 0.0473, 0.024, 0.6623], ["Zr", 0.1574, 0.6204, 0.521], ["Ta", 0.3144, 0.5335, 0.7577], ["O", 0.4019, 0.8974, 0.4542], ["O", 0.6112, 0.7382, 0.7134], ["O", 0.908, 0.3979, 0.8699], ["O", 0.8788, 0.583, 0.632], ["O", 0.2684, 0.9587, 0.9533], ["O", 0.5974, 0.8319, 0.9126], ["Zr", 0.0365, 0.1231, 0.8035], ["O", 0.2635, 0.4661, 0.5331], ["Ta", 0.6746, 0.7606, 0.8713], ["O", 0.7862, 0.8025, 0.4737], ["Ta", 0.3998, 0.7707, 0.8408], ["O", 0.1651, 0.6093, 0.7596], ["O", 0.3624, 0.3878, 0.9849], ["O", 0.0187, 0.2632, 0.7553], ["O", 0.3962, 0.9881, 0.7834], ["O", 0.0118, 0.2902, 0.9472], ["O", 0.7386, 0.4513, 0.9585], ["O", 0.8014, 0.7703, 0.5661], ["Ta", 0.0566, 0.8608, 0.6738], ["O", 0.9487, 0.3536, 0.6397], ["O", 0.6329, 0.5425, 0.6527], ["O", 0.9346, 0.2978, 0.5352], ["Ta", 0.8109, 0.3961, 0.5088], ["O", 0.0008, 0.7352, 0.5284], ["Ta", 0.3213, 0.2993, 0.8399], ["Ta", 0.2751, 0.6948, 0.6186], ["O", 0.055, 0.5641, 0.5799], ["O", 0.1715, 0.0732, 0.7606], ["O", 0.1203, 0.1322, 0.4527], ["O", 0.5986, 0.5081, 0.7753], ["O", 0.6326, 0.1605, 0.7121], ["O", 0.5433, 0.6516, 0.8544], ["O", 0.8725, 0.8814, 0.9851], ["Ta", 0.85, 0.1541, 0.5443], ["O", 0.2567, 0.8145, 0.809], ["O", 0.0658, 0.9554, 0.829], ["O", 0.9166, 0.1354, 0.6015], ["O", 0.866, 0.1788, 0.6977], ["O", 0.8495, 0.692, 0.7234], ["O", 0.4719, 0.2953, 0.5521], ["Ta", 0.7771, 0.4478, 0.8999], ["O", 0.1258, 0.4753, 0.8839], ["O", 0.7365, 0.0571, 0.9598], ["O", 0.7799, 0.2668, 0.7716], ["O", 0.4217, 0.7431, 0.6377], ["Ta", 0.3792, 0.3749, 0.5111], ["Ta", 0.5152, 0.0284, 0.8261], ["Ta", 0.9738, 0.1829, 0.655], ["O", 0.7641, 0.4215, 0.7041], ["O", 0.0034, 0.4699, 0.7084], ["Ta", 0.9999, 0.6214, 0.7413], ["O", 0.6249, 0.6304, 0.4503], ["O", 0.5012, 0.0297, 0.9426], ["O", 0.2235, 0.551, 0.6405], ["Ta", 0.8826, 0.371, 0.7435], ["O", 0.0543, 0.6738, 0.6854], ["O", 0.3884, 0.4069, 0.7917], ["Ta", 0.9833, 0.815, 0.8379], ["Zr", 0.7617, 0.4362, 0.6359], ["O", 0.5031, 0.353, 0.6995], ["O", 0.6397, 0.0573, 0.7879], ["O", 0.5835, 0.1049, 0.4576], ["Ta", 0.5673, 0.2083, 0.5915], ["O", 0.3058, 0.2692, 0.4757], ["O", 0.1032, 0.8682, 0.7295], ["O", 0.2177, 0.2623, 0.8836], ["O", 0.8113, 0.1502, 0.4867], ["O", 0.6591, 0.8407, 0.6433], ["Ta", 0.4127, 0.901, 0.9283], ["Ta", 0.0534, 0.3223, 0.8923], ["Ta", 0.7544, 0.107, 0.7487], ["O", 0.6546, 0.4399, 0.8573], ["O", 0.4138, 0.5882, 0.7176], ["Ta", 0.0772, 0.6048, 0.9223], ["O", 0.9803, 0.7314, 0.7896], ["O", 0.1258, 0.1173, 0.9851], ["O", 0.0056, 0.1954, 0.8576], ["O", 0.5378, 0.2547, 0.9538]]}, "definitions": "The barrier for holes is the channel's valence edge less the insulator's, and that for electrons is the insulator's conduction edge less the channel's. By our own rule, the glass's valence edge passes over one filled level for every 20 anions, which in oxides usually puts it 0.2 to 0.7 eV under the highest, and with nitrogen can put it further. Its conduction edge passes over up to as many empty levels that are spread over fewer than ten atoms.", "run_times": ["r²SCAN and HSE06 on the channel's crystal in our DFT code (8 atoms): 227 s on 16 vCPUs (AMD EPYC).", "melt, quench and vibrations of the glass with PET-MAD, 6 runs (102 atoms): 1,715 to 2,335 s each on 4 vCPUs (AMD EPYC).", "r²SCAN relaxation of the glass in our DFT code, 6 runs (102 atoms): 155 to 706 s each on 16 vCPUs (AMD EPYC, Intel Xeon).", "levels of the glass in our DFT code, once with HSE06 and twice with dielectric-dependent PBE0, 6 runs (102 atoms): 249 to 494 s each on 16 vCPUs (AMD EPYC, Intel Xeon).", "melt and quench of the insulator on the channel with PET-MAD, 10 runs (223 atoms): 534 to 1,314 s each on 16 vCPUs (AMD EPYC, Intel Xeon).", "r²SCAN relaxation of the stack in our DFT code, 10 runs (223 atoms): 188 to 430 s each on 16 vCPUs (AMD EPYC, Intel Xeon)."]}